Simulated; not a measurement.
{"formula": "C14H9Cu2N5S2", "space_group": "P2_1", "property": "electric field gradients and quadrupole couplings", "method": {"name": "r²SCAN+rVV10", "program": "dft", "known_error": "In our tests on 74 crystals, 83 quadrupole couplings of various elements lay typically 10% from the measured ones, and within 25% four times in five, though small ones can be far off."}, "notes": ["The gradients are for atoms at rest. Vzz is the tensor's principal value of largest size. A coupling is the size of eQVzz/h, for the isotope's tabulated quadrupole moment Q (Stone, IAEA, INDC(NDS)-0833, 2021). A site's number counts its element's sites in the structure's order.", "Our tests had no ²H, and no ¹⁴N in a molecule. Where water or a CH₃, NH₃ or NH₄ group turns, a measured coupling is an average, and can be far smaller.", "The remaining notes are on the crystal's structure and ground state.", "r²SCAN+rVV10 puts Cu's and Ag's filled d levels too high, so such a compound's gap is typically 0.6 to 1.1 eV too narrow, and can close."], "caution": "Some of these results are doubtful; see the notes after them.", "values": {"sites": {"Cu1": {"Vzz_1e21_V_per_m2": -6.5, "asymmetry": 0.79, "Vzz_axis": "at 23° to its shortest bond (to N)", "isotope": "63Cu", "quadrupole_coupling_size_MHz": 34.6, "highest_NQR_line_MHz": 19.0}, "Cu2": {"Vzz_1e21_V_per_m2": -6.43, "asymmetry": 0.46, "Vzz_axis": "at 36° to its shortest bond (to N)", "isotope": "63Cu", "quadrupole_coupling_size_MHz": 34.2, "highest_NQR_line_MHz": 17.7}, "C1": {"Vzz_1e21_V_per_m2": -2.31, "asymmetry": 0.25}, "C2": {"Vzz_1e21_V_per_m2": -2.74, "asymmetry": 0.04}, "C3": {"Vzz_1e21_V_per_m2": 3.0, "asymmetry": 0.9}, "C4": {"Vzz_1e21_V_per_m2": 2.62, "asymmetry": 0.27}, "C5": {"Vzz_1e21_V_per_m2": -2.77, "asymmetry": 0.03}, "C6": {"Vzz_1e21_V_per_m2": 2.4, "asymmetry": 0.39}, "C7": {"Vzz_1e21_V_per_m2": 3.07, "asymmetry": 0.05}, "C8": {"Vzz_1e21_V_per_m2": -1.83, "asymmetry": 0.18}, "C9": {"Vzz_1e21_V_per_m2": 2.8, "asymmetry": 0.05}, "C10": {"Vzz_1e21_V_per_m2": 2.68, "asymmetry": 0.06}, "C11": {"Vzz_1e21_V_per_m2": 3.06, "asymmetry": 0.87}, "C12": {"Vzz_1e21_V_per_m2": 3.49, "asymmetry": 0.14}, "C13": {"Vzz_1e21_V_per_m2": -2.72, "asymmetry": 0.08}, "C14": {"Vzz_1e21_V_per_m2": 2.12, "asymmetry": 0.74}, "N1": {"Vzz_1e21_V_per_m2": -5.89, "asymmetry": 0.22, "isotope": "14N", "quadrupole_coupling_size_MHz": 2.91, "highest_NQR_line_MHz": 2.34}, "N2": {"Vzz_1e21_V_per_m2": -6.7, "asymmetry": 0.2, "isotope": "14N", "quadrupole_coupling_size_MHz": 3.31, "highest_NQR_line_MHz": 2.65}, "N3": {"Vzz_1e21_V_per_m2": -4.66, "asymmetry": 0.88, "isotope": "14N", "quadrupole_coupling_size_MHz": 2.31, "highest_NQR_line_MHz": 2.24}, "N4": {"Vzz_1e21_V_per_m2": -3.17, "asymmetry": 0.38, "isotope": "14N", "quadrupole_coupling_size_MHz": 1.57, "highest_NQR_line_MHz": 1.33}, "N5": {"Vzz_1e21_V_per_m2": -3.29, "asymmetry": 0.11, "isotope": "14N", "quadrupole_coupling_size_MHz": 1.62, "highest_NQR_line_MHz": 1.26}, "H1": {"Vzz_1e21_V_per_m2": 2.76, "asymmetry": 0.07, "isotope": "2H", "quadrupole_coupling_size_MHz": 0.191, "highest_NQR_line_MHz": 0.147}, "H2": {"Vzz_1e21_V_per_m2": 2.89, "asymmetry": 0.06, "isotope": "2H", "quadrupole_coupling_size_MHz": 0.2, "highest_NQR_line_MHz": 0.153}, "H3": {"Vzz_1e21_V_per_m2": 3.29, "asymmetry": 0.17, "isotope": "2H", "quadrupole_coupling_size_MHz": 0.227, "highest_NQR_line_MHz": 0.18}, "H4": {"Vzz_1e21_V_per_m2": 2.8, "asymmetry": 0.06, "isotope": "2H", "quadrupole_coupling_size_MHz": 0.193, "highest_NQR_line_MHz": 0.148}, "H5": {"Vzz_1e21_V_per_m2": 2.87, "asymmetry": 0.08, "isotope": "2H", "quadrupole_coupling_size_MHz": 0.198, "highest_NQR_line_MHz": 0.152}, "H6": {"Vzz_1e21_V_per_m2": 2.88, "asymmetry": 0.07, "isotope": "2H", "quadrupole_coupling_size_MHz": 0.199, "highest_NQR_line_MHz": 0.153}, "H7": {"Vzz_1e21_V_per_m2": 2.79, "asymmetry": 0.09, "isotope": "2H", "quadrupole_coupling_size_MHz": 0.193, "highest_NQR_line_MHz": 0.149}, "H8": {"Vzz_1e21_V_per_m2": 2.89, "asymmetry": 0.06, "isotope": "2H", "quadrupole_coupling_size_MHz": 0.2, "highest_NQR_line_MHz": 0.153}, "H9": {"Vzz_1e21_V_per_m2": 2.82, "asymmetry": 0.08, "isotope": "2H", "quadrupole_coupling_size_MHz": 0.195, "highest_NQR_line_MHz": 0.15}, "S1": {"Vzz_1e21_V_per_m2": 20.9, "asymmetry": 0.12, "isotope": "33S", "quadrupole_coupling_size_MHz": 35.1, "highest_NQR_line_MHz": 17.6}, "S2": {"Vzz_1e21_V_per_m2": 21.2, "asymmetry": 0.35, "isotope": "33S", "quadrupole_coupling_size_MHz": 35.6, "highest_NQR_line_MHz": 18.1}}}, "structure": {"cell": {"a": 5.855, "b": 13.924, "c": 8.477, "beta": 94.64}, "sites": [["Cu", "2a", 0.0164, 0, 0.1201], ["Cu", "2a", 0.3069, 0.737, 0.9309], ["C", "2a", 0.0067, 0.7792, 0.6485], ["C", "2a", 0.0274, 0.2736, 0.5174], ["C", "2a", 0.1252, 0.0248, 0.457], ["C", "2a", 0.1512, 0.3286, 0.2669], ["C", "2a", 0.2083, 0.1794, 0.9544], ["C", "2a", 0.2127, 0.3156, 0.604], ["C", "2a", 0.2475, 0.0511, 0.5968], ["C", "2a", 0.2827, 0.692, 0.5691], ["C", "2a", 0.336, 0.3713, 0.3523], ["C", "2a", 0.3663, 0.3653, 0.5181], ["C", "2a", 0.388, 0.0985, 0.3085], ["C", "2a", 0.4434, 0.1063, 0.5908], ["C", "2a", 0.4769, 0.4347, 0.9476], ["C", "2a", 0.4836, 0.6318, 0.5567], ["N", "2a", 0.15, 0.7188, 0.437], ["N", "2a", 0.1942, 0.0476, 0.314], ["N", "2a", 0.2026, 0.7284, 0.6997], ["N", "2a", 0.2883, 0.4569, 0.9069], ["N", "2a", 0.4, 0.2047, 0.9716], ["H", "2a", -0.0328, 0.9843, 0.4571], ["H", "2a", 0.1352, 0.3323, 0.1391], ["H", "2a", 0.1632, 0.6954, 0.3244], ["H", "2a", 0.1873, 0.0295, 0.709], ["H", "2a", 0.2364, 0.3103, 0.7314], ["H", "2a", 0.4625, 0.4086, 0.2887], ["H", "2a", 0.4429, 0.1135, 0.1926], ["H", "2a", 0.5137, 0.3993, 0.5807], ["H", "2a", 0.4661, 0.6296, 0.2993], ["S", "2a", 0.056, 0.6393, 0.0611], ["S", "2a", 0.2603, 0.903, 0.9908]], "relaxed_in": "r²SCAN+rVV10", "starting_structure": "a measured one from the Crystallography Open Database"}, "ground_state": {"method": "r²SCAN+rVV10", "program": "dft", "energy_above_hull_meV_per_atom": 214, "magnetic_order": "none"}, "notes_on_the_results": {"notes": ["By Löwdin's projections, Cu1's d orbitals hold 9.73 electrons, and dxy + dx²−y² − (dxz + dyz)/2 − dz² is +0.08, with z along the axis of Vzz; Cu2's d orbitals hold 9.74 electrons, and dxy + dx²−y² − (dxz + dyz)/2 − dz² is +0.04, with z along the axis of Vzz. These counts move charge from anions to cations, so they compare only between sites with like neighbours, and to about 0.03 electron. A positive imbalance makes Vzz more positive, but uneven p orbitals, which aren't counted, often outweigh it.", "Where the asymmetry is near 1, Vzz's sign and axis say little.", "The remaining notes are on the crystal's structure and ground state.", "Its volume ends 5% smaller than in the measured structure from which it began. The calculation leaves out thermal and zero-point expansion."]}, "run_times": {"this_property": ["r²SCAN+rVV10 single point with electric field gradients (64 atoms, 60 k-points): 73 s on 16 vCPUs (Intel Xeon).", "r²SCAN+rVV10 single point (64 atoms, 60 k-points): 86 s on 16 vCPUs (AMD EPYC).", "Together these used 42 vCPU-minutes."]}}